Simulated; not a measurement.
{"formula": "Ca3CdCl8", "space_group": "R-3m", "property": "effective masses", "method": {"name": "r²SCAN+rVV10 without spin–orbit coupling or phonons, as the bare bands' conductivity masses, averaged over each edge's carriers at 300 K", "program": "The DFT code and BoltzTraP2 26.3.1", "known_error": "In our tests against HSE06 with spin–orbit coupling, r²SCAN's mean masses were 8% off for the electrons of 12 semiconductors and 13% off for the holes of nine, which were mostly too light."}, "notes": ["A carrier's mass is the harmonic mean over directions.", "The distance to the next band is the least at one k-point, among the states within 0.1 eV of the edge.", "The remaining notes are on the crystal's structure and ground state.", "The gap of a halide in r²SCAN+rVV10 is typically 25 to 35% too narrow, by our tests."], "structure": {"cell": {"a": 8.059, "c": 17.075}, "sites": [["Ca", "9d", 0.5, 0, 0.5], ["Cd", "3b", 0, 0, 0.5], ["Cl", "6c", 0, 0, 0.2483], ["Cl", "18h", 0.1617, 0.8383, 0.5823]], "relaxed_in": "r²SCAN+rVV10", "starting_structure": "a calculated one from the Alexandria database"}, "values": {"electron_mass_mₑ": 0.53, "electron_masses_by_direction_mₑ": {"in the ab plane": 0.46, "along c": 0.75}, "electron_density_of_states_mass_mₑ": 0.53, "effective_density_of_conduction_states_at_300_K_per_cm3": 9.6e+18, "conduction_bottom_at": "Γ", "distance_to_the_next_conduction_band_eV": 1.53, "hole_mass_mₑ": 2.7, "hole_masses_by_direction_mₑ": {"in the ab plane": 4.9, "along c": 1.4}, "hole_density_of_states_mass_mₑ": 5.3, "effective_density_of_valence_states_at_300_K_per_cm3": 3.1e+20, "valence_top_at": "Γ", "distance_to_the_next_valence_band_eV": 0.0}, "ground_state": {"method": "r²SCAN+rVV10", "program": "dft", "energy_above_hull_meV_per_atom": 31, "magnetic_order": "none"}, "run_times": {"this_property": ["r²SCAN+rVV10 single point with band energies, 2 runs (12 atoms, 3×3×3 k-mesh): 10 s (bands at 10 k-points) and 14 s (bands at 26 k-points) on 4 vCPUs (Intel Xeon).", "r²SCAN+rVV10 single point with band energies, 4 runs (12 atoms, 3×3×3 k-mesh): from 11 s (bands at 156 k-points) to 19 s (bands at 320 k-points) on 16 vCPUs (Intel Xeon), summing to 54 s.", "BoltzTraP2, band interpolation and Boltzmann transport (12 atoms, 6 bands, 409 irreducible k-points): 13 s on 4 vCPUs (AMD EPYC).", "Together these used 17 vCPU-minutes."]}}